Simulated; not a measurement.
{"formula": "C23H22O5", "space_group": "P1", "property": "refractive index and optical absorption", "method": {"name": "r²SCAN+rVV10 by independent particles, moved to HSE06's gap, without excitons, local fields, phonons or spin–orbit coupling", "program": "dft", "known_error": "In our tests on three crystals of molecules or rare-gas atoms the refractive index was 6 to 9% too high, partly because their relaxed cells are denser than the measured ones."}, "notes": ["Local fields, which are strong in a molecule or a molecular ion, would lower the index most along its bonds, and can halve the birefringence, though they hardly changed a carbonate's.", "The onsets rest on HSE06's gap, which is too narrow in such crystals, and leave out excitons, which lower a real edge and so take back much of that error, or reverse it. In our two tests, that gap lay 0.3 and 0.4 eV above the measured edge of absorption.", "Coordinates of k are in the reciprocal axes of the conventional cell.", "The remaining notes are on the crystal's structure and ground state.", "In a crystal of molecules, the gap in r²SCAN+rVV10 was typically 35 to 45% narrower than by G₀W₀ in our tests."], "structure": {"cell": {"a": 7.644, "b": 8.093, "c": 7.914, "alpha": 70.4, "beta": 78.35, "gamma": 74.2}, "sites": [["C", "1a", 0, 0, 0], ["C", "1a", -0.0049, 0.0678, 0.5513], ["C", "1a", 0.0286, 0.3684, 0.387], ["C", "1a", 0.046, 0.6742, 0.2863], ["C", "1a", 0.091, 0.1987, 0.5094], ["C", "1a", 0.1258, 0.6387, 0.9749], ["C", "1a", 0.1867, 0.7899, 0.2411], ["C", "1a", 0.1947, 0.9029, 0.0395], ["C", "1a", 0.2581, 0.7639, 0.9319], ["C", "1a", 0.334, 0.0187, -0.0057], ["C", "1a", 0.5188, 0.4382, 0.7198], ["C", "1a", 0.5217, 0.1491, 0.3185], ["C", "1a", 0.5805, 0.9854, 0.4488], ["C", "1a", 0.6122, 0.287, 0.269], ["C", "1a", 0.7008, 0.4265, 0.7742], ["C", "1a", 0.7345, 0.9612, 0.5268], ["C", "1a", 0.7715, 0.2667, 0.3452], ["C", "1a", 0.8255, 0.5797, 0.1647], ["C", "1a", 0.8333, 0.0982, 0.4742], ["C", "1a", 0.8728, 0.4055, 0.3009], ["C", "1a", 0.8839, 0.8906, 0.0385], ["C", "1a", 0.9372, 0.1956, 0.9193], ["C", "1a", 0.9628, 0.6967, 0.1169], ["H", "1a", 0.0304, 0.5373, 0.8317], ["H", "1a", 0.0383, 0.9372, 0.6468], ["H", "1a", 0.1526, 0.8782, 0.3268], ["H", "1a", 0.1928, 0.4989, 0.0383], ["H", "1a", 0.2124, 0.1793, 0.5707], ["H", "1a", 0.2688, 0.834, 0.7871], ["H", "1a", 0.2913, 0.12, 0.0654], ["H", "1a", 0.3218, 0.7024, 0.2663], ["H", "1a", 0.3528, 0.0892, 0.85], ["H", "1a", 0.3952, 0.6872, 0.9633], ["H", "1a", 0.4003, 0.1692, 0.2571], ["H", "1a", 0.4653, 0.932, 0.0331], ["H", "1a", 0.4242, 0.3888, 0.8379], ["H", "1a", 0.4565, 0.5775, 0.6524], ["H", "1a", 0.5044, 0.8804, 0.4876], ["H", "1a", 0.5348, 0.3592, 0.6276], ["H", "1a", 0.5604, 0.413, 0.1721], ["H", "1a", 0.6888, 0.5029, 0.8681], ["H", "1a", 0.7426, 0.9365, 0.0126], ["H", "1a", 0.7835, 0.8381, 0.6307], ["H", "1a", 0.7987, 0.473, 0.6573], ["H", "1a", 0.935, 0.7096, 0.3883], ["O", "1a", 0.0237, 0.3077, 0.9038], ["O", "1a", 0.062, 0.6512, 0.815], ["O", "1a", 0.1316, 0.4879, 0.3628], ["O", "1a", 0.6889, 0.6322, 0.0856], ["O", "1a", 0.7735, 0.2385, 0.8618]], "relaxed_in": "r²SCAN+rVV10", "starting_structure": "a measured one from the Crystallography Open Database"}, "values": {"refractive_index_at_long_wavelengths": 1.78, "electronic_permittivity": 3.18, "refractive_index_at_589_nm": 1.85, "refractive_index_at_589_nm_by_polarisation": {"at 36° from c": 1.57, "at 54° from a": 1.93, "at 35° from b": 2.03}, "birefringence_at_long_wavelengths": 0.381, "birefringence_at_589_nm": 0.457, "abbe_number": 14, "onset_of_direct_absorption_at_1_per_μm_eV": 3.42, "onset_above_band_gap_eV": 0.0, "onset_of_direct_absorption_at_10_per_μm_eV": 3.46, "direct_absorption_at_589_nm_per_μm": 0, "efficiency_of_an_ideal_solar_cell_0.5_μm_thick_by_direct_absorption_percent": 1.6}, "ground_state": {"method": "r²SCAN+rVV10", "program": "dft", "energy_above_hull_meV_per_atom": 186, "magnetic_order": "none"}, "notes_on_the_results": {"notes": ["Every transition is moved up by 0.70 eV, which makes the least direct gap 3.42 eV, as in HSE06. That is also its band gap.", "The transition across r²SCAN+rVV10's least direct gap, at the zone-boundary point k = (0, 0, 0.5), is weak: its Kane energy 2|p|²/m is 0.65 eV, as a mean over polarisations. The first transition at that point whose mean Kane energy is 1 eV or more lies 0.51 eV higher. But absorption is strong just above that gap, so the transition across the least direct gap doesn't describe the edge.", "Some polarisation reaches 1 per μm at 3.42 eV, and at 4.16 eV all of them do, a spread of 0.74 eV. The first polarisation lies at 56° from b and the last nearly perpendicular to the ab plane, 48° apart.", "Up to 10 eV, the mean ε₂, smoothed by 0.1 eV, has peaks of 2.2 at 3.6 eV, 1.9 at 4.0 eV, 4.1 at 5.1 eV and 1.4 at 6.7 eV.", "The remaining notes are on the crystal's structure and ground state.", "Its volume ends 8% smaller and its cell's c ends 6% shorter than in the measured structure from which it began. The calculation leaves out thermal and zero-point expansion."]}, "run_times": {"this_property": ["HSE06 single point with band energies (50 atoms, 3×3×3 k-mesh, bands at 7 k-points): 28 s on 32 vCPUs (AMD EPYC).", "r²SCAN+rVV10 single point with independent-particle optics (50 atoms, 45 k-points, 185 bands, k·p interpolation between the k-points): 55 s on 16 vCPUs (AMD EPYC).", "r²SCAN+rVV10 single point with independent-particle optics (50 atoms, 45 k-points, 1 k-point for the optics, 68 empty bands): 43 s on 16 vCPUs (AMD EPYC).", "Together these used 41 vCPU-minutes."]}}